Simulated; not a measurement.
{"formula": "Fe2Ni3", "space_group": "Fdd2", "property": "electric field gradients and quadrupole couplings", "method": {"name": "r²SCAN", "program": "our DFT code", "known_error": "In our tests on 74 crystals, none a known magnet or with a U, 83 quadrupole couplings lay typically 10% from the measured ones, but small ones can be far off, and in four salts with nearly degenerate d orbitals Fe's Mössbauer splittings were mostly 1.6 to 3 times too large."}, "notes": ["The gradients are for atoms at rest. Vzz is the tensor's principal value of largest size. A coupling is the size of eQVzz/h, for the isotope's tabulated quadrupole moment Q (Stone, IAEA, INDC(NDS)-0833, 2021). A site's number counts its element's sites in the structure's order.", "The gradients are those of the magnetic state, whose order, uneven filling of the orbitals or slight distortion can give a site a gradient or an asymmetry that the structure's symmetry forbids. Where it makes a site's atoms differ, the largest is given. An NQR line leaves out the hyperfine field of that order, which would split it.", "The remaining notes are on the crystal's structure and ground state.", "r²SCAN puts the magnetic metals Cr, Fe and Co too low in energy beside many of their compounds, so one that has been made can seem unstable, most of all where that element is among its competing phases.", "r²SCAN can give a metal moments that are too large, or that the real one lacks, and can choose the wrong order."], "caution": "Some of these results are doubtful; see the notes after them.", "values": {"sites": {"Fe": {"Vzz_1e21_V_per_m2": -1.71, "asymmetry": 0.39}, "Ni1": {"Vzz_1e21_V_per_m2": 2.2, "asymmetry": 0.33, "Vzz_axis": "at 37° to its shortest bond (to Fe)", "isotope": "61Ni", "quadrupole_coupling_size_MHz": 8.6, "highest_NQR_line_MHz": 4.38}, "Ni2": {"Vzz_1e21_V_per_m2": -1.56, "asymmetry": 0.42, "Vzz_axis": "at 45° to its shortest bond (to Fe)", "isotope": "61Ni", "quadrupole_coupling_size_MHz": 6.12, "highest_NQR_line_MHz": 3.15}}}, "structure": {"cell": {"a": 8.454, "b": 11.992, "c": 4.428}, "sites": [["Fe", "16b", 0.0291, 0.1983, 0], ["Ni", "8a", 0, 0, 0.0578], ["Ni", "16b", 0.0457, 0.1013, 0.5313]], "relaxed_in": "r²SCAN", "starting_structure": "a calculated one from the Alexandria database"}, "ground_state": {"method": "r²SCAN", "program": "our DFT code", "energy_above_hull_meV_per_atom": 95, "magnetic_order": "ferromagnetic"}, "notes_on_the_results": {"notes": ["By Löwdin's projections, Ni1's d orbitals hold 8.83 electrons, and dxy + dx²−y² − (dxz + dyz)/2 − dz² is +0.07, with z along the axis of Vzz; Ni2's d orbitals hold 8.82 electrons, and dxy + dx²−y² − (dxz + dyz)/2 − dz² is −0.02, with z along the axis of Vzz. These counts move charge from anions to cations, so they compare only between sites with like neighbours, and to about 0.03 electron. A positive imbalance makes Vzz more positive, but uneven p orbitals, which aren't counted, often outweigh it.", "The gradient at Ni1 and Ni2 is less sure than the known error says. In our repeats of gradients over 0.3 × 10²¹ V/m² that passed our other checks, our DFT code's and VASP's sizes differed by over a quarter at 17 of 48 sites of Ni and 12 of 44 of Ir, against 4% of all others.", "At Fe, a coarser mesh of k-points may change the gradient by up to a quarter, or by 0.04 × 10²¹ V/m² where it is small.", "The remaining notes are on the crystal's structure and ground state.", "Another structure of this formula, one from Alexandria in space group C2/m, lies 54 meV per atom below the crystal."]}, "run_times": {"this_property": ["Our DFT code, r²SCAN single point with electric field gradients, 2 runs (10 atoms, spin-polarised): 2.8 min (1,620 k-points) and 4.6 min (3,840 k-points) on 16 vCPUs (AMD EPYC).", "Our DFT code, r²SCAN single point (10 atoms, 864 k-points, spin-polarised): 1.9 min on 16 vCPUs (AMD EPYC).", "Together these used 2.5 vCPU-hours."]}}